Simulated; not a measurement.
{"formula": "GaPO4", "space_group": "C222_1", "property": "large polarons", "method": {"name": "r²SCAN, by Fröhlich's model and Feynman's solution of it, from the band masses, the Born charges and the vibrations at Γ", "program": "dft", "known_error": "In our tests on six simple semiconductors and halides, the electrons' coupling lay within 20% of the value that follows from measurements in five (listed by Devreese, arXiv:cond-mat/0004497) and was half of it in CuCl (whose measured phonon we took from memory), and holes, edges of d or f bands and compounds of Pb, Bi or Po weren't tested."}, "notes": ["Masses are in electron masses, at the polar phonons' energy from each band edge, and α is the Fröhlich coupling. The model leaves out short-range forces, which can trap a carrier whatever its α.", "Here k is in the reciprocal vectors of the cell that is given.", "The remaining notes are on the crystal's structure and ground state.", "A real form can lie above another if it is made at high pressure or temperature. DFT can also misrank two forms, as r²SCAN puts rutile above anatase, and hcp Co above bcc.", "The gap in r²SCAN is typically 20 to 30% too narrow, by our tests."], "caution": "The crystal's structure or ground state is in some doubt; see the notes after the results.", "values": {"electron_frohlich_coupling": 2.06, "electron_polaron_binding_meV": 154, "electron_polaron_mass_m_e": 0.79, "hole_frohlich_coupling": null, "hole_polaron_binding_meV": null, "hole_polaron_mass_m_e": null, "mean_longitudinal_polar_phonon_meV": 73}, "structure": {"cell": {"a": 6.963, "b": 6.986, "c": 6.887}, "sites": [["Ga", "4a", 0.1842, 0, 0], ["P", "4b", 0, 0.3198, 0.25], ["O", "8c", 0.0272, 0.1984, 0.0664], ["O", "8c", 0.1773, 0.4463, 0.2827]], "relaxed_in": "r²SCAN", "starting_structure": "a measured one from the Crystallography Open Database"}, "ground_state": {"method": "r²SCAN", "program": "dft", "energy_above_hull_meV_per_atom": 8, "magnetic_order": "none"}, "notes_on_the_results": {"notes": ["ε∞ is 2.46 and ε₀ is 4.72, and 1/ε∞ − 1/ε₀, as a mean over directions, is 0.195. The longitudinal polar modes that screen most lie between 33 and 148 meV. One mean stands for them only roughly.", "Electrons, at Γ: the conductivity mass is 0.53, and α uses ⟨√m⟩² = 0.53. Summed over the polar modes, α is 2.06, and with a mean phonon of 73 meV the length √(ħ/2mω) is 9.9 Å. The polaron is bound by 154 meV, and its mass is 0.79.", "Holes, at Γ: the conductivity mass is 4.3, and α uses ⟨√m⟩² = 4.5. Summed over the polar modes, α is 6.02, and with a mean phonon of 73 meV the length √(ħ/2mω) is 3.4 Å. The polaron is bound by 491 meV, and its mass is 36. The polaron's binding and mass are unsure, since so strongly coupled a carrier may well trap itself and hop, which a large polaron's model doesn't describe. None of these numbers for the holes counts as a value, since in r²SCAN another valley at a point near k = (0, 0.99, 0.45), or a flat stretch of the band, lies within 0.05 eV of their edge, and the model leaves that out.", "The remaining notes are on the crystal's structure and ground state.", "The crystal lies 8 meV per atom above another structure of this formula, a measured one (COD 1518035) in space group P3_121."]}, "run_times": {"this_property": ["r²SCAN DFPT Γ-point phonons, permittivity and Born charges with their ground state (12 atoms, 72 k-points, further k-points of its own for the field's response): 22 s on 16 vCPUs (AMD EPYC).", "r²SCAN single point with band energies, 4 runs (12 atoms, 72 k-points): from 10 s (bands at 14 k-points) to 14 s (bands at 34 k-points) on 4 vCPUs (AMD EPYC), summing to 49 s.", "Together these used 9.1 vCPU-minutes."]}}